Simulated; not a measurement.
{"formula": "La2Al2Ge3", "space_group": "C2/m", "property": "surface energy and work function", "of": {"face": "(0 0 1)", "termination": "Ge, with Al at 1.05 Å beneath it as cut"}, "method": {"name": "r²SCAN on a slab", "program": "dft", "known_error": "In our r²SCAN tests, work functions were 0.2 eV too low on average and up to 0.7 (37 faces of 16 crystals), and five elements' mean surface energies within 21% of measurement; compounds' are untested."}, "notes": ["The surface stress is rough: in our test on one face of a metal, it went from 0.8 to 1.9 N/m with the mesh and the thickness.", "The cut breaks 11.6 La–Ge (3.13 Å), 5.8 Al–Ge (2.54 Å) and 5.8 La–Al (3.53 Å) bonds per nm², besides 2.9 Al–Al (3.02 Å) contacts, for the two new faces together.", "The slab is bare and stoichiometric. A learned potential (PET-OMat) chose its cut and starting positions, from which r²SCAN relaxed it. A reconstruction may have been missed, and no other thickness was tried."], "values": {"surface_energy_J_per_m2": 0.87, "work_function_eV": 4.24, "tensile_surface_stress_averaged_over_directions_N_per_m": 1.2, "outer_atoms_move_out_from_slab_middle_A": {"Ge": -0.14}}, "structure": {"cell": {"a": 16.098, "b": 4.298, "c": 12.003, "beta": 126.36}, "sites": [["La", "4i", 0.1023, 0, 0.447], ["La", "4i", 0.2324, 0, 0.8387], ["Al", "4i", 0.0887, 0, 0.1522], ["Al", "4i", 0.4536, 0, 0.1863], ["Ge", "4i", 0.1076, 0, 0.9564], ["Ge", "4i", 0.3459, 0, 0.7001], ["Ge", "4i", 0.4215, 0, 0.3738]], "relaxed_in": "r²SCAN", "starting_structure": "a calculated one from the Alexandria database", "slab": {"atoms": 28, "thickness_A": 19.3, "surface_cell": {"a": 4.3, "b": 8.33, "gamma": 104.9}}}, "ground_state": {"method": "r²SCAN", "program": "dft", "energy_above_hull_meV_per_atom": 17, "magnetic_order": "none"}, "notes_on_the_results": {"notes": ["Another cut of this face gives 0.82 J/m²."]}, "run_times": {"this_property": ["The learned potential PET-OMat, first guess at the structure, which DFT may not use (14 atoms): 10 s on 4 vCPUs (AMD EPYC).", "The learned potential PET-OMat, screening and relaxations of candidate slabs, 3 runs (at most 112 atoms): from 26 s (1 face) to 4.0 min (16 faces) on 16 vCPUs, summing to 5.5 min.", "r²SCAN relaxation in a fixed cell, 4 runs (cell with vacuum): from 53 s (28 atoms, 27 k-points, 5 steps) to 86 s (28 atoms, 45 k-points, 5 steps) on 16 vCPUs (Intel Xeon), summing to 4.8 min.", "r²SCAN single point, 7 runs: from 50 s (28 atoms, 91 k-points, cell with vacuum) to 2.4 min (70 atoms, 25 k-points, cell with vacuum) on 16 vCPUs (Intel Xeon), summing to 10 min.", "Together these used 5.5 vCPU-hours.", "These runs were for 4 cuts of its faces together."]}}